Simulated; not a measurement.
{"formula": "Sr2YPd3Sb4", "space_group": "P-4m2", "property": "Mössbauer parameters", "of": {"nucleus": "121Sb"}, "method": {"name": "r²SCAN+rVV10", "program": "dft", "known_error": "In our tests its isomer shifts missed 16 measured ones by 0.5 mm/s on average, and its quadrupole couplings missed 83 measured ones of various elements, three of them Sb's, by 10% in the median."}, "notes": ["The parameters are for atoms at rest. Velocities are for the γ ray of 37.13 keV. The coupling is eQVzz, for the ground level's tabulated quadrupole moment Q of −543 mb (Stone, IAEA, INDC(NDS)-0833, 2021). A site's number counts its element's sites in the structure's order.", "The isomer shift is against InSb, from the density at the nucleus by a straight line that is fitted to the measured shifts of 16 sites. In our tests that line put InSb itself at +0.47 mm/s, and not at zero. How well it ranks similar crystals hasn't been tested.", "Spin–orbit coupling is left out, which can move the gradients at and beside Sb. In our tests it moved some heavy elements' by next to nothing, and Bi's in Bi₂Se₃ by over half."], "values": {"sites": {"Sb1": {"isomer_shift_mm_per_s": -0.52, "quadrupole_coupling_mm_per_s": 10.51, "Vzz_1e21_V_per_m2": -24.0, "asymmetry": 0, "Vzz_axis": "along c"}, "Sb2": {"isomer_shift_mm_per_s": -0.69, "quadrupole_coupling_mm_per_s": 11.62, "Vzz_1e21_V_per_m2": -26.5, "asymmetry": 0, "Vzz_axis": "along c"}, "Sb3": {"isomer_shift_mm_per_s": 1.49, "quadrupole_coupling_mm_per_s": 8.47, "Vzz_1e21_V_per_m2": -19.3, "asymmetry": 0.67, "Vzz_axis": "at right angles to c"}}, "mean_isomer_shift_mm_per_s": 0.44}, "structure": {"cell": {"a": 4.58, "c": 11.986}, "sites": [["Sr", "2g", 0, 0.5, 0.2669], ["Y", "1a", 0, 0, 0], ["Pd", "1b", 0.5, 0.5, 0], ["Pd", "2g", 0, 0.5, 0.6203], ["Sb", "1c", 0.5, 0.5, 0.5], ["Sb", "1d", 0, 0, 0.5], ["Sb", "2g", 0, 0.5, 0.8451]], "relaxed_in": "r²SCAN+rVV10", "starting_structure": "a calculated one from the Alexandria database"}, "ground_state": {"method": "r²SCAN+rVV10", "program": "dft", "energy_above_hull_meV_per_atom": 97, "magnetic_order": "none"}, "notes_on_the_results": {"notes": ["By Löwdin's projections, Sb1's valence shell holds 1.61 s and 3.37 p electrons, of which the p orbital along the axis of Vzz holds 1.32 electrons, and the two across it 1.03 each on average; Sb2's valence shell holds 1.61 s and 3.37 p electrons, of which the p orbital along the axis of Vzz holds 1.33 electrons, and the two across it 1.02 each on average; Sb3's valence shell holds 1.48 s and 3.87 p electrons, of which the p orbital along the axis of Vzz holds 1.37 electrons, and the two across it 1.25 each on average. These counts move charge from anions to cations, so they compare only between sites with like neighbours, and to about 0.03 electron. In our tests such counts followed large changes of a gradient, but not always those of about 10%. In a few test crystals an s electron was worth about −19 mm/s of shift, and a p electron +1."]}, "run_times": {"this_property": ["r²SCAN+rVV10 single point with electric field gradients, 2 runs (10 atoms): 18 s (1,568 k-points) and 28 s (768 k-points) on 16 vCPUs.", "r²SCAN+rVV10 single point (10 atoms, 384 k-points): 1.7 min on 4 vCPUs (Intel Xeon).", "Together these used 19 vCPU-minutes."]}}